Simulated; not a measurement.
{"formula": "BaCu2Si", "space_group": "R-3m", "property": "surface energy and work function", "of": {"face": "(1 0 -1 1)", "termination": "half a plane of Ba, with Cu at 0.66 Å beneath it as cut"}, "method": {"name": "r²SCAN on a slab", "program": "dft"}, "notes": ["The cut leaves half of one plane on each side, and a face that ends in a whole plane can have very different values.", "The cut breaks 16.6 Ba–Cu (3.16 to 3.47 Å), 12.5 Ba–Si (3.71 Å), 8.3 Cu–Cu (2.49 Å) and 8.3 Cu–Si (2.43 Å) bonds per nm², for the two new faces together.", "The slab is bare and stoichiometric. A learned potential (PET-OMat) chose its cut and starting positions, from which r²SCAN relaxed it, with its middle held."], "caution": "Some of these results are doubtful; see the notes after them.", "structure": {"cell": {"a": 4.164, "c": 16.956}, "sites": [["Ba", "3a", 0, 0, 0], ["Cu", "6c", 0, 0, 0.1861], ["Si", "3b", 0, 0, 0.5]], "relaxed_in": "r²SCAN", "starting_structure": "a calculated one from the Alexandria database", "slab": {"atoms": 32, "thickness_A": 14.1, "surface_cell": {"a": 4.16, "b": 11.56, "gamma": 90.0}}}, "values": {"surface_energy_J_per_m2": null, "work_function_eV": null}, "ground_state": {"method": "r²SCAN", "program": "dft", "energy_above_hull_meV_per_atom": 0, "magnetic_order": "none"}, "notes_on_the_results": {"notes": ["More than 3.5 Å below the face, neighbouring atoms move 0.5 Å against each other as the slab relaxes, so it may no longer be a piece of this crystal. So its figures are unreliable, and none is given as a value."], "on_the_method": {"known_error": "None applies, since it gives no value."}}, "run_times": {"this_property": ["The learned potential PET-OMat, first guess at the structure, which DFT may not use (4 atoms): 9 s on 4 vCPUs (AMD EPYC).", "The learned potential PET-OMat, screening and relaxations of candidate slabs, 3 runs (at most 112 atoms): from 29 s (1 face) to 3.5 min (13 faces) on 16 vCPUs (AMD EPYC), summing to 4.6 min.", "r²SCAN relaxation in a fixed cell, 5 runs (cell with vacuum): from 26 s (24 atoms, 45 k-points, 5 steps) to 62 s (32 atoms, 36 k-points, 5 steps) on 16 vCPUs (AMD EPYC), summing to 3.5 min.", "r²SCAN single point, 8 runs: from 17 s (8 atoms, 1,235 k-points) to 65 s (24 atoms, 104 k-points, cell with vacuum) on 16 vCPUs, summing to 5.1 min.", "r²SCAN single point, 2 runs (4 atoms): 60 s (2,496 k-points) and 78 s (3,211 k-points) on 4 vCPUs (AMD EPYC).", "Together these used 3.7 vCPU-hours.", "These runs were for 5 cuts of its faces together."]}}